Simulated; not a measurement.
{"formula": "KSrPuF6", "space_group": "P-31c", "property": "core-level shift in X-ray photoemission", "of": {"line": "F 1s", "reference": "LiF, in space group 225"}, "method": {"name": "r²SCAN without spin–orbit coupling, with a core electron taken out of one atom in a supercell of 54 atoms, and the valence electrons relaxed (ΔSCF). Our own script subtracts the reference crystal's result", "program": "VASP 6.6.1, with our DFT code and pydefect 0.10.1 for a charged supercell's images", "known_error": "We have set no line of F against a measurement. Counted from the valence band's top, O's line in four ionic oxides came out 1.1 to 1.4 eV too high in our tests, and any such error in the reference's line makes this shift too low, unless this crystal shares it."}, "notes": ["The spins were started in the crystal's ferromagnetic order. The reference, LiF, is calculated with no moments allowed, so any shift includes what the moments themselves do.", "The hole leaves the supercell charged. The screening part includes a correction of +0.95 eV for its periodic images, with the electrons' permittivity of 2.0 to 2.2 that our DFT code gives in PBEsol+U.", "Counted from the valence band's top, as the known error's measurements of such crystals are too, a shift tells as much of that top as of the atom's charge. Counted from the Fermi level, as most spectra are, the line would lie higher by up to that top's real distance from the conduction band. The top is r²SCAN's, whose error differs between kinds of state, so a small shift between two crystals with unlike tops may be the functional's.", "The f states of Pu are treated as ordinary bands, without spin–orbit coupling or a correction for their correlation. If they lie at the valence band's top, the energy, which is counted from there, is less sure than usual.", "The reference is counted from its valence band's top, so the shift is higher than it would be from its Fermi level, by up to its gap. The reference's hole is corrected for its periodic images, and that is subtracted with it.", "A positive shift is a higher binding energy than the reference's. The initial-state part is from the level's depth in the ground state, and the screening part is positive where the hole is screened less well than in the reference. Satellites, vibrations and surfaces are left out.", "The level's depth is from the crystal's own cell, and the screening part from two runs of the supercell with the same settings, with the hole and without. There the hole's atom is a species of its own, and the others may have softer PAW files.", "The reference was calculated at its measured structure.", "The remaining notes are on the crystal's structure and ground state.", "A partly filled 5f shell has several states in r²SCAN, and a calculation can end in one that is up to 0.1 eV per atom above the lowest, with another gap and another ranking of the magnetic orders.", "r²SCAN puts the filled 5f levels of plutonium too high and the empty ones too low, so the real gap may be much wider than r²SCAN's, as it was by 1.5 to 2 eV in our tests of three dioxides.", "With spin–orbit coupling a gap in r²SCAN is usually too narrow, so it needn't be nearer the real one than the gap without.", "r²SCAN can choose the wrong magnetic order, or give one to a crystal that really has none."], "caution": "Some of these results are doubtful; see the notes after them.", "values": {"binding_energy_shift_eV": 4.21, "initial_state_part_eV": 5.05, "screening_part_eV": -0.85, "counted_from": "the valence band's top", "reference_counted_from": "the valence band's top"}, "structure": {"cell": {"a": 6.514, "c": 9.605}, "sites": [["K", "2b", 0, 0, 0], ["Sr", "2c", "1/3", "2/3", 0.25], ["Pu", "2d", "2/3", "1/3", 0.25], ["F", "12i", 0.0143, 0.3675, 0.6355]], "relaxed_in": "r²SCAN", "starting_structure": "a calculated one from the Alexandria database"}, "ground_state": {"method": "r²SCAN", "program": "our DFT code", "energy_above_hull_meV_per_atom": 154, "magnetic_order": "ferromagnetic", "kind_of_order_is_decided_in_this_method": false}, "notes_on_the_results": {"notes": ["Only the shift is given, since we have no measured line of the reference to set a scale.", "In r²SCAN, whose gaps are usually too narrow, the hole pulls an empty level down to the valence band, and 0.1 electrons fall into it. That makes the energy less sure than usual. If a real hole does so too, its line has satellites, and this is the energy of its best screened part.", "The remaining notes are on the crystal's structure and ground state.", "The ground state's moments on plutonium are the spins alone, without the orbital moments that spin–orbit coupling brings. The real moments on plutonium, and their order, may be quite different, or they may vanish.", "The magnetic order is undecided, since the lowest states are too close to rank with confidence.", "A distortion to a lower symmetry strains the crystal by up to 0.5% and shifts atoms by up to 0.02 Å, which is averaged out in the structure that is given."]}, "run_times": {"this_property": ["Our DFT code, PBEsol+U DFPT permittivity and Born charges with their ground state (18 atoms, 63 k-points, spin-polarised): 3.4 min on 16 vCPUs (AMD EPYC).", "pydefect, image-charge correction, 2 runs: 2 s each on 4 vCPUs.", "Our DFT code, r²SCAN DFPT permittivity and Born charges with their ground state (2 atoms, 8×8×8 k-mesh, further k-points of its own for the field's response): 19 s on 4 vCPUs (Intel Xeon).", "Its runs, timed or not, include those on its reference."]}}